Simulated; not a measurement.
{"formula": "Ag3AlF6", "space_group": "P2_1/c", "property": "Bader charges", "method": {"name": "r²SCAN, with Bader's analysis of the density", "program": "our DFT code", "known_error": "In our tests on over 100 crystals, our DFT code's and VASP's mean charges of an element differed by 0.01 e in the median, and by about 0.3 e at most, in perchlorates, where our DFT code's match a calculation with all the electrons."}, "notes": ["A Bader charge is not an oxidation state: in a salt it's usually smaller, and in an alloy it also counts how the atoms share the space.", "Our own script averages the atoms' charges, and gives any maximum of the density on a bond between two like atoms of a non-metal or metalloid to those atoms.", "The remaining notes are on the crystal's structure and ground state.", "r²SCAN puts Cu's and Ag's filled d levels too high, so such a compound's gap is typically 1 to 2 eV too narrow, and can close."], "structure": {"cell": {"a": 5.581, "b": 6.052, "c": 9.267, "beta": 122.29}, "sites": [["Ag", "2a", 0, 0, 0], ["Ag", "4e", 0.213, 0.0652, 0.7515], ["Al", "2d", 0.5, 0, 0.5], ["F", "4e", 0.1922, 0.1559, 0.4597], ["F", "4e", 0.2877, 0.7504, 0.4318], ["F", "4e", 0.4037, 0.0539, 0.2831]], "relaxed_in": "r²SCAN", "starting_structure": "a calculated one from the Alexandria database"}, "values": {"mean_charges_e": {"Ag": 0.8, "Al": 2.63, "F": -0.84}, "mean_basin_volumes_Å3": {"Ag": 18.1, "Al": 3.0, "F": 12.5}}, "ground_state": {"method": "r²SCAN", "program": "our DFT code", "energy_above_hull_meV_per_atom": 3, "magnetic_order": "none"}, "run_times": {"this_property": ["Our DFT code, r²SCAN single point with Bader charges (20 atoms, 144 k-points): 12 s on 16 vCPUs (AMD EPYC)."]}}